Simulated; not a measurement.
{"formula": "SrCuCrSe3", "space_group": "P2_1/m", "property": "band gap and magnetic moments under pressure", "method": {"name": "r²SCAN, from cells of slightly less and more volume with the shape and atoms relaxed, at 0 K", "program": "dft", "known_error": "In our tests of r²SCAN on nine mostly stiff crystals without moments, the gap's dE/d ln V was on average 1.0 eV from the measured one and its dE/dP 7 meV per GPa, though a soft crystal's error per GPa can be many times that, and those tests say nothing of a magnet's slopes."}, "notes": ["The remaining notes are on the crystal's structure and ground state.", "r²SCAN can choose the wrong magnetic order, or give one to a crystal that really has none."], "caution": "Some of these results are doubtful; see the notes after them.", "structure": {"cell": {"a": 7.891, "b": 3.911, "c": 8.827, "beta": 105.72}, "sites": [["Sr", "2e", 0.2026, 0.25, 0.2572], ["Cu", "2e", 0.0754, 0.25, 0.585], ["Cr", "2e", 0.6697, 0.25, 0.153], ["Se", "2e", 0.1193, 0.25, 0.8694], ["Se", "2e", 0.5474, 0.25, 0.8554], ["Se", "2e", 0.7501, 0.25, 0.4574]], "relaxed_in": "r²SCAN", "starting_structure": "a calculated one from the Open Quantum Materials Database"}, "values": {"gap_slope_with_pressure_meV_per_GPa": null, "gap_slope_with_log_volume_eV": null, "least_direct_gap_slope_with_log_volume_eV": -1.55, "log_moment_slope_with_log_volume": 0.38, "hydrostatic_bulk_modulus_GPa": 53.5}, "ground_state": {"method": "r²SCAN", "program": "dft", "energy_above_hull_meV_per_atom": 40, "band_gap_eV": 0.43, "magnetic_order": "antiferromagnetic"}, "notes_on_the_results": {"notes": ["With 2% less and more volume (steps of 0.02 in ln V), and the shape and atoms relaxed, in the same magnetic order, the pressure changes by +1.11 and −1.03 GPa, which is a bulk modulus of 53.5 GPa. Each 1% of volume changes a by 0.61%, b by 0.22% and c by 0.17%, and the angles too.", "The r²SCAN gap changes by +38 meV when squeezed and by −59 meV when stretched. Those make no single slope, as the bottom of the conduction bands moves to another k-point when squeezed. The squeezed side alone gives a dE/d ln V of −1.89 eV and the stretched side −2.95, and neither counts as a result.", "The least direct gap changes by +31 meV when squeezed and by −31 meV when stretched, so its dE/d ln V is −1.55 eV and its dE/dP is 28.9 meV per GPa.", "The integral of the spin density's size, which is 0.61 μB per atom, changes by −0.75% when squeezed and by +0.79% when stretched, so d ln m/d ln V is 0.38.", "The remaining notes are on the crystal's structure and ground state.", "Without a U, the gap in r²SCAN of a compound with moments on an open d shell can be several times too narrow."]}, "run_times": {"this_property": ["r²SCAN relaxation in a fixed cell, 9 runs (24 atoms, 80 k-points, spin-polarised): from 55 s to 1.8 min (both of those: 5 steps) on 16 vCPUs (AMD EPYC), summing to 11 min.", "r²SCAN single point with band energies, 3 runs (24 atoms, 80 k-points, spin-polarised): from 49 s (bands at 35 k-points) to 58 s (bands at 31 k-points) on 16 vCPUs (AMD EPYC), summing to 2.6 min.", "Together these used 3.6 vCPU-hours."]}}